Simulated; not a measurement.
{"formula": "RbIrPbH6", "space_group": "P3m1", "property": "orbital make-up of the electronic states", "method": {"name": "r²SCAN, with Löwdin's projections of the states", "program": "our DFT code", "known_error": "In our tests on 61 crystals, our DFT code and VASP agreed within 0.05 eV on a centre and 1 point on a share nine times in ten, but another choice of orbitals often changes a share by 10 to 60% of itself, and typically moves a centre by 0.1 eV, or by 0.3 for an early metal's d and 0.7 for a metal's p."}, "notes": ["Our DFT code projects the states on free atoms' orbitals, made orthogonal by Löwdin's method, and our own script averages over energy, so counts and shares are approximate.", "A shell's centre is the mean energy of the middle 80% of its filled states, over all its element's atoms, and its marks are the means around their 10% and 90% points. Its count includes its share of the bonds, so a formally empty shell has one too.", "Energies are from the valence-band top, and states are counted down to −12 eV, or −17 for Rb 4p, Pb 6s and Pb 6p. A shell may have gaps between its marks, so its centre is a mean and needn't be a level. Weight in a distant band can pull a mark far out, and the centre too.", "The shares of the highest filled and the lowest empty state are means over any states that are degenerate with them. Those within 0.3 eV can differ, since a flatter band nearby can outweigh that state.", "The rest of the states lies in shells that aren't named, such as most elements' outer s, or in no orbital, as between the atoms. Most metals' empty p shells aren't projected on, so their neighbours' counts and shares take in part of that weight.", "These states are calculated without spin–orbit coupling, which would split Ir 5d, Pb 6p and Rb 4p.", "The remaining notes are on the crystal's structure and ground state.", "The gap in r²SCAN is typically 20 to 30% too narrow, by our tests.", "With spin–orbit coupling a gap in r²SCAN is usually too narrow, so it needn't be nearer the real one than the gap without."], "values": {"filled_shells": {"Rb 4p": {"electrons_per_atom": 6.0, "centre_eV": -10.46, "lower_mark_eV": -10.6, "upper_mark_eV": -10.2}, "Ir 5d": {"electrons_per_atom": 8.0, "centre_eV": -2.18, "lower_mark_eV": -5.0, "upper_mark_eV": -0.5}, "Pb 6s": {"electrons_per_atom": 1.9, "centre_eV": -6.66, "lower_mark_eV": -8.7, "upper_mark_eV": -0.7}, "Pb 6p": {"electrons_per_atom": 1.7, "centre_eV": -2.88, "lower_mark_eV": -5.9, "upper_mark_eV": -0.6}, "H 1s": {"electrons_per_atom": 1.2, "centre_eV": -3.19, "lower_mark_eV": -6.6, "upper_mark_eV": -0.9}}, "shares_within_0.3_eV_of_the_valence_band_top_percent": {"Ir 5d": 48, "H 1s": 26, "Pb 6s": 13, "Pb 6p": 11, "the rest": 2}, "shares_within_0.3_eV_of_the_conduction_band_bottom_percent": {"Pb 6p": 47, "Ir 5d": 23, "H 1s": 16, "Pb 6s": 4, "the rest": 10}, "shares_of_the_highest_filled_state_percent": {"Ir 5d": 42, "H 1s": 30, "Pb 6s": 14, "Pb 6p": 13, "the rest": 2}, "shares_of_the_lowest_empty_state_percent": {"Pb 6p": 43, "Ir 5d": 26, "H 1s": 17, "Pb 6s": 4, "the rest": 10}}, "structure": {"cell": {"a": 5.137, "c": 5.648}, "sites": [["Rb", "1a", 0, 0, 0], ["Ir", "1b", "1/3", "2/3", 0.3957], ["Pb", "1c", "2/3", "1/3", 0.5318], ["H", "3d", 0.1779, 0.8221, 0.5567], ["H", "3d", 0.4818, 0.5182, 0.211]], "relaxed_in": "r²SCAN", "starting_structure": "a calculated one from the Alexandria database"}, "ground_state": {"method": "r²SCAN", "program": "our DFT code", "energy_above_hull_meV_per_atom": 28, "magnetic_order": "none"}, "notes_on_the_results": {"notes": ["The highest energy at which Rb 4p holds most of the states is −10.38 eV, and the next band begins 1.15 eV above that.", "The remaining notes are on the crystal's structure and ground state.", "The crystal lies 28 meV per atom above another structure of this formula, one from our own calculations in space group P4/nmm."]}, "run_times": {"this_property": ["Our DFT code, r²SCAN single point with density of states (9 atoms, 180 k-points, 1,690-point k-mesh for the density of states): 18 s on 16 vCPUs (Intel Xeon)."]}}